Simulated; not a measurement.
{"formula": "Tl2Ag2SnTe4", "space_group": "Fmm2", "property": "Mössbauer parameters", "of": {"nucleus": "119Sn"}, "method": {"name": "r²SCAN+rVV10", "program": "dft", "known_error": "In our tests its isomer shifts missed 27 measured ones by 0.12 mm/s on average, and its splittings were typically a quarter off, and too large for tin(II)."}, "notes": ["The parameters are for atoms at rest. Velocities are for the γ ray of 23.87 keV. The splitting has the sign of eQVzz, for the excited level's tabulated quadrupole moment Q of −132 mb (Stone, IAEA, INDC(NDS)-0833, 2021).", "The isomer shift is against CaSnO₃ or SnO₂, from the density at the nucleus by a straight line that is fitted to the measured shifts of 27 sites. How well it ranks similar crystals hasn't been tested.", "Spin–orbit coupling is left out, which can move the gradients at and beside Tl, Sn and Te. In our tests it moved some heavy elements' by next to nothing, and Bi's in Bi₂Se₃ by over half.", "The remaining notes are on the crystal's structure and ground state.", "r²SCAN+rVV10 puts Cu's and Ag's filled d levels too high, so such a compound's gap is typically 0.6 to 1.1 eV too narrow, and can close."], "structure": {"cell": {"a": 11.859, "b": 12.409, "c": 7.504}, "sites": [["Tl", "8b", 0.25, 0.25, 0], ["Ag", "8c", 0, 0.1136, 0.099], ["Sn", "4a", 0, 0, 0.5185], ["Te", "8c", 0, 0.1759, 0.7465], ["Te", "8d", 0.1819, 0, 0.2827]], "relaxed_in": "r²SCAN+rVV10", "starting_structure": "a calculated one, made by putting other elements into a structure from the Materials Project or the Crystallography Open Database and relaxing it with the learned potential PET-OMat"}, "values": {"sites": {"Sn": {"isomer_shift_mm_per_s": 1.91, "quadrupole_splitting_mm_per_s": 0.11, "Vzz_1e21_V_per_m2": -1.25, "asymmetry": 0.65, "Vzz_axis": "along a"}}}, "ground_state": {"method": "r²SCAN+rVV10", "program": "dft", "energy_above_hull_meV_per_atom": 5, "magnetic_order": "none"}, "notes_on_the_results": {"notes": ["By Löwdin's projections, Sn's valence shell holds 1.40 s and 2.27 p electrons, of which the p orbital along the axis of Vzz holds 0.76 electrons, and the two across it 0.76 each on average. These counts move charge from anions to cations, so they compare only between sites with like neighbours, and to about 0.03 electron. In our tests an imbalance of under 0.2 electron followed the gradient poorly. In a few test crystals an s electron was worth about +3.6 mm/s of shift, and a p electron −0.4."]}, "run_times": {"this_property": ["r²SCAN+rVV10 single point with electric field gradients (9 atoms, 189 k-points): 74 s on 4 vCPUs (Intel Xeon).", "r²SCAN+rVV10 single point (9 atoms, 189 k-points): 1.8 min on 4 vCPUs (Intel Xeon).", "Together these used 12 vCPU-minutes."]}}